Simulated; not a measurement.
{"formula": "Tm5Sb3", "space_group": "Pnma", "property": "Bader charges", "method": {"name": "r²SCAN+rVV10, with Bader's analysis of the density", "program": "our DFT code", "known_error": "In our tests on ten compounds of lanthanides with 4f in the core, our DFT code's charge on the lanthanide was 0.03 to 0.08 e higher than VASP's, and no other element's differed by more."}, "notes": ["Sites are numbered by element in the order of the structure's list, and are given only where an element's atoms differ by 0.05 e or more.", "A Bader charge is not an oxidation state: in a salt it's usually smaller, and in an alloy it also counts how the atoms share the space.", "Our own script averages the atoms' charges, and gives any maximum of the density on a bond between two like atoms of a non-metal or metalloid to those atoms.", "Electrons between the atoms, as in an electride, count as an atom's unless the density has a maximum there.", "The values leave out spin–orbit coupling.", "The remaining notes are on the crystal's structure and ground state.", "Tm is calculated as trivalent, with its 4f electrons held in the core, so their moment and levels are left out. Its PAW file is pslibrary's, regenerated with an added f projector that was set by agreement with VASP.", "The ground state's values with spin–orbit coupling are our DFT code's without it, plus the changes that VASP finds in r²SCAN, since our DFT code can't add it with our PAW files that hold 4f electrons in the core."], "structure": {"cell": {"a": 11.601, "b": 9.085, "c": 7.969}, "sites": [["Tm", "4c", 0.0048, 0.25, 0.0239], ["Tm", "4c", 0.2276, 0.25, 0.3271], ["Tm", "4c", 0.2911, 0.25, 0.8428], ["Tm", "8d", 0.0661, 0.0597, 0.6909], ["Sb", "4c", 0.4754, 0.25, 0.0967], ["Sb", "8d", 0.1745, 0.5088, 0.0631]], "relaxed_in": "r²SCAN+rVV10", "starting_structure": "a measured one from the Crystallography Open Database"}, "values": {"mean_charges_e": {"Tm": 1.22, "Sb": -1.97}, "charges_of_unlike_sites_e": {"Tm1": 1.08, "Tm2": 1.45, "Tm3": 1.26, "Tm4": 1.14, "Sb1": -2.08, "Sb2": -1.92}, "mean_basin_volumes_Å3": {"Tm": 19.0, "Sb": 38.0}, "electrons_outside_the_atoms_per_formula_unit": null}, "ground_state": {"method": "r²SCAN+rVV10", "program": "our DFT code", "energy_above_hull_meV_per_atom": 0, "magnetic_order_without_4f_moments": "none"}, "notes_on_the_results": {"notes": ["The density has maxima away from the nuclei, whose electrons belong to no atom.", "Some maxima of the density away from the nuclei are so faint that a small change of the density could remove them, so we give no value for the electrons outside the atoms. Summed over a formula unit's atoms, the charges equal the number of those electrons, so the mean charges share that doubt.", "The remaining notes are on the crystal's structure and ground state.", "In r²SCAN+rVV10 the crystal came out without moments, but a metal with much Tm can have a lower state with weak 5d moments, as the element has. Its formation energy, and any height above the hull, would then be slightly too high."]}, "run_times": {"this_property": ["Our DFT code, r²SCAN+rVV10 single point with Bader charges (32 atoms, 120 k-points): 86 s on 16 vCPUs (AMD EPYC)."]}}